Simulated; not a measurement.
{"formula": "Sc3HfCu2", "space_group": "P4/mmm", "property": "Bader charges", "method": {"name": "r²SCAN, with Bader's analysis of the density", "program": "our DFT code", "known_error": "In our tests on over 100 crystals, our DFT code's and VASP's mean charges of an element differed by 0.01 e in the median, and by about 0.3 e at most, in perchlorates, where our DFT code's match a calculation with all the electrons."}, "notes": ["Sites are numbered by element in the order of the structure's list, and are given only where an element's atoms differ by 0.05 e or more.", "A Bader charge is not an oxidation state: in a salt it's usually smaller, and in an alloy it also counts how the atoms share the space.", "Our own script averages the atoms' charges, and gives any maximum of the density on a bond between two like atoms of a non-metal or metalloid to those atoms.", "Electrons between the atoms, as in an electride, count as an atom's unless the density has a maximum there.", "The values leave out spin–orbit coupling."], "caution": "The crystal's structure or ground state is in some doubt; see the notes after the results.", "values": {"mean_charges_e": {"Sc": 1.37, "Hf": -1.01, "Cu": -1.55}, "charges_of_unlike_sites_e": {"Sc1": 1.5, "Sc2": 1.31}, "mean_basin_volumes_Å3": {"Sc": 12.4, "Hf": 31.2, "Cu": 22.9}}, "structure": {"cell": {"a": 3.213, "c": 11.052}, "sites": [["Sc", "1a", 0, 0, 0], ["Sc", "2g", 0, 0, 0.2966], ["Hf", "1d", 0.5, 0.5, 0.5], ["Cu", "2h", 0.5, 0.5, 0.1465]], "relaxed_in": "r²SCAN", "starting_structure": "a calculated one from the Alexandria database"}, "ground_state": {"method": "r²SCAN", "program": "our DFT code", "energy_above_hull_meV_per_atom": 46, "magnetic_order": "antiferromagnetic", "kind_of_order_is_decided_in_this_method": false}, "notes_on_the_results": {"notes": ["The remaining notes are on the crystal's structure and ground state.", "The magnetic order is undecided, since the lowest states are too close to rank with confidence. DFT often gives a metal weak moments that the real one lacks, so this one's may not be real."]}, "run_times": {"this_property": ["Our DFT code, r²SCAN single point with Bader charges, 2 runs (12 atoms, 384 k-points, spin-polarised): 31 to 35 s each on 16 vCPUs (AMD EPYC)."]}}